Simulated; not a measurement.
{"material": "amorphous SiO₂/largely crystalline HfO₂ with an oxide layer of Dy, at 10.9×10¹⁴ cations/cm²", "family": "thinner and thicker dipole layers between amorphous silica and largely crystalline hafnia", "design": {"dopant": "Dy", "codopant": null, "share": 50, "cations": 12}, "added_cations_1e14_per_cm2": {"Dy": 10.88}, "method": "Learned potentials made this structure. NEP89 quenched the two films, and PET-MAD relaxed them, and then, with every mass set to 25 u, melted the middle of the stack at 5000 K, held it at 3200 K for 4.5 ps, cooled it to 1400 K in 9 ps and then to 100 K, and relaxed it. r²SCAN in our DFT code at 500 eV (PAW, Γ point, dipole correction) then relaxed it for up to 12 steps, towards 0.12 eV/Å. Atoms tagged 0 stayed where the potentials put them, and those tagged 2 moved as one body. The undoped stacks' and crystalline oxides' values were calculated beforehand in our DFT code, with the same PAW files. A threshold shift is the vacuum step of a blank, which is the same stack with a layer of HfO₂, less this stack's. The learned potential is poor for open 4f shells, so it melted Y in place of Dy, and only the DFT relaxation tells the two apart. There Dy is trivalent, with its 4f electrons held in the core, so their levels are left out of the gap. The blank's layer has as many cations as this one. What HSE06 adds to the blank is taken from a blank with eight. No cell was tested for whether bonds still join the silica to the hafnia.", "check_against_measurements": "At this dose the method failed its check. With La, Al and Y, mean shifts from the blank were 0.37 V off, where predicting no shift gives 0.29, though the three came out in the measured order. From the stack with no layer, which wasn't the check's zero, they were 0.20 V off. The measured values were interpolated or scaled from other doses, and the other elements and quantities are unchecked at this one. Measured with Dy alone, in other stacks: about −0.25 V from a 1 nm cap, of which an unknown share reached the interface (Van Elshocht et al., Journal of Vacuum Science and Technology B 27, 209, 2009).", "limits": "There is no silicon channel, gate metal or fixed charge, and the layer was put at the interface by hand. The potentials have no explicit long-range electrostatics. PET-MAD's energies favour large dipoles more than r²SCAN's do, so it probably exaggerates differences between layers. The slab's free faces can set its gap. The melt's height is fixed by an assumed volume for each oxide, which the added thickness mostly repeats.", "note": "This is one small glass. Its step scatters from glass to glass by 0.6 to 1.2 V, depending on the layer, so only the mean of many is a prediction. A state's shares are as our DFT code divides it among the atoms, and another division would give other shares.", "caution": "Some of these results are doubtful; see the notes after them.", "zero_of_the_shifts": "The blank only adds HfO₂ to HfO₂, which should shift nothing, yet its vacuum step lies 0.41 ± 0.05 V from that of the stack with no layer, for an unknown cause. So the zero of these shifts is unsure by about that much, and those from the blank were mostly more negative than the measured ones.", "threshold_shift_of_all_cells_V": {"mean": -0.648, "standard_error": 0.07, "cells": 127, "mean_from_the_stack_with_no_layer": -0.243}, "r2SCAN": {"vacuum_step_hafnia_less_silica_eV": -0.977, "slab_gap_eV": 4.322, "highest_filled_state_shares": {"O": 0.94, "Si": 0.0, "Hf": 0.04, "Dy": 0.01}, "lowest_empty_state_shares": {"O": 0.53, "Si": 0.02, "Hf": 0.34, "Dy": 0.12}, "threshold_shift_V": -0.862, "largest_force_left_eV_per_angstrom": 0.083, "dopants": {"Dy": {"effective_coordination_number": 5.59, "oxygen_bond_angstrom": 2.269, "share_of_its_oxygens_on_Si": 0.43, "share_of_its_oxygens_on_Hf": 0.52}}, "Si_O_Si_bridges": 40, "oxygens_on_one_Si": 16, "O_O_bonds": 0}, "structure_from_the_learned_potentials": {"cell_angstrom": [10.5, 10.5, 30.0], "elements": "O O O O O Si Si O O O O O O O Si O O Si O O O Si Si Si Si O O Si O O O Si O Si O O O O O O O Si O O O Si O Si O O Si Si O O Si O Si O O Si Si O O O Si O Si O O Si O Si O O O O Hf Hf O Hf Hf O O O O O O O O Hf O O Hf Hf O Hf O Hf Hf O O O Hf O Hf Hf O Hf O Hf O O O O Hf O Hf Hf O Hf O Hf O Hf O O O O O O O O O O O O O O O Hf Hf Hf O O Dy Dy O O O O O Dy O O Dy O O Dy Dy O Dy O O O O Dy Dy O O Dy Dy O Dy O", "tags": "000100001100000111100001011101001111100100100110101111101101001110011110211212212211111222212122211111211222112122121222111211122212112221212112111111111111111111111111111111", "positions_angstrom": [[8.595, 2.858, 5.023], [7.49, 2.323, 7.333], [4.572, 2.184, 7.617], [5.021, 7.07, 10.138], [8.938, 7.068, 8.274], [7.246, 3.088, 5.924], [4.482, 1.883, 6.028], [7.182, 4.684, 6.206], [4.034, 6.853, 15.04], [4.723, 0.256, 9.274], [0.291, 10.341, 7.687], [3.583, 8.041, 5.571], [9.866, 8.601, 5.981], [5.073, 6.066, 6.135], [10.054, 2.414, 5.625], [2.764, 8.741, 16.119], [3.137, 6.983, 12.007], [4.807, 1.87, 9.193], [3.62, 2.466, 10.132], [5.875, 2.416, 5.344], [7.478, 7.368, 6.172], [3.532, 6.531, 6.175], [8.811, 2.454, 8.255], [4.222, 7.868, 11.232], [6.568, 6.095, 6.709], [8.494, 3.612, 9.393], [2.076, 0.512, 9.627], [7.174, 3.47, 10.452], [2.935, 6.519, 7.695], [4.014, 4.914, 9.055], [10.207, 0.818, 5.287], [3.209, 9.513, 6.158], [0.829, 5.773, 12.475], [2.397, 0.598, 13.496], [2.278, 1.479, 12.151], [2.274, 9.494, 13.474], [9.045, 1.145, 9.195], [2.65, 5.409, 5.361], [6.499, 6.269, 8.33], [6.223, 2.296, 9.862], [4.184, 0.282, 5.783], [2.167, 3.931, 5.902], [1.672, 5.588, 10.043], [8.343, 9.506, 7.8], [10.048, 2.59, 7.235], [8.959, 7.564, 9.894], [6.274, 4.802, 10.445], [9.527, 10.202, 8.697], [9.444, 6.293, 10.717], [0.786, 3.398, 5.199], [5.385, 5.694, 9.414], [2.145, 1.876, 10.546], [9.786, 9.033, 9.831], [3.36, 8.99, 10.49], [2.615, 7.102, 15.855], [2.064, 4.099, 7.536], [3.291, 9.992, 9.234], [5.389, 8.362, 12.332], [1.741, 9.798, 5.563], [2.229, 5.668, 11.706], [8.673, 8.107, 7.005], [3.147, 9.31, 7.761], [1.198, 1.006, 14.56], [7.515, 6.825, 13.217], [7.117, 8.1, 12.276], [3.262, 2.797, 5.497], [2.335, 5.307, 8.607], [7.577, 8.034, 10.726], [7.9, 3.287, 11.879], [7.784, 9.517, 14.701], [7.595, 8.045, 19.393], [0.245, 10.005, 6.097], [3.933, 2.773, 24.911], [2.503, 2.761, 20.992], [2.283, 4.452, 19.221], [1.491, 2.772, 24.971], [3.63, 1.03, 20.81], [2.641, 4.521, 24.546], [9.141, 8.021, 22.957], [1.018, 9.815, 19.603], [0.052, 6.271, 23.447], [9.182, 9.776, 24.907], [10.27, 6.239, 21.188], [7.493, 0.802, 19.63], [7.517, 4.612, 19.316], [2.38, 9.787, 21.159], [10.316, 2.809, 21.273], [9.181, 2.776, 24.909], [6.74, 2.773, 24.964], [2.64, 1.021, 24.545], [6.421, 1.024, 23.146], [8.261, 5.174, 15.349], [7.887, 4.523, 24.538], [8.934, 4.523, 20.824], [1.491, 9.77, 24.97], [0.054, 2.773, 23.441], [9.143, 1.03, 22.953], [8.903, 8.263, 17.595], [8.997, 1.219, 20.883], [10.132, 8.148, 19.286], [7.716, 6.234, 21.112], [8.085, 0.588, 15.067], [2.64, 8.02, 24.547], [2.196, 8.276, 19.168], [8.441, 4.643, 17.41], [5.302, 6.274, 23.437], [6.416, 4.524, 23.147], [7.887, 8.022, 24.539], [2.536, 6.305, 20.9], [1.104, 2.74, 19.402], [3.893, 1.024, 22.959], [1.134, 7.092, 15.087], [6.74, 6.274, 24.962], [3.934, 9.776, 24.916], [6.263, 6.292, 19.535], [3.892, 8.027, 22.96], [8.984, 7.792, 20.912], [7.89, 1.024, 24.536], [1.169, 1.022, 23.155], [0.056, 9.771, 23.44], [5.059, 6.2, 21.261], [6.312, 2.728, 19.568], [7.757, 2.847, 21.072], [5.303, 2.773, 23.438], [5.947, 4.067, 14.386], [6.76, 6.078, 17.367], [4.93, 4.443, 19.181], [1.167, 4.524, 23.16], [1.493, 6.271, 24.977], [3.936, 6.274, 24.913], [7.124, 2.77, 17.666], [6.741, 9.774, 24.965], [4.895, 1.245, 19.174], [9.994, 9.809, 21.219], [9.138, 4.529, 22.954], [3.889, 4.527, 22.957], [9.182, 6.272, 24.918], [5.035, 2.78, 21.302], [1.169, 8.018, 23.158], [3.566, 8.037, 20.771], [5.302, 9.774, 23.441], [3.62, 4.546, 20.837], [5.003, 9.785, 21.191], [6.418, 8.024, 23.148], [0.765, 9.361, 15.337], [8.574, 1.104, 17.376], [3.906, 0.92, 14.063], [9.028, 8.492, 15.252], [7.763, 9.406, 13.036], [9.946, 3.962, 13.668], [0.892, 2.835, 10.413], [0.841, 3.016, 15.344], [2.902, 3.755, 15.2], [7.488, 9.686, 17.4], [7.99, 3.153, 14.302], [10.333, 9.717, 17.303], [2.17, 0.937, 19.271], [4.304, 9.104, 14.471], [4.119, 3.26, 13.562], [10.111, 1.185, 19.193], [6.308, 6.205, 15.138], [3.088, 4.395, 12.109], [1.567, 2.861, 17.394], [4.902, 7.819, 19.215], [9.326, 2.991, 16.306], [9.781, 6.24, 14.05], [3.373, 4.111, 17.338], [10.022, 4.238, 19.067], [9.618, 6.343, 17.445], [10.026, 4.264, 11.297], [6.0, 9.748, 19.065], [6.364, 8.77, 15.104], [1.095, 6.327, 19.049], [2.492, 6.115, 17.135]]}, "structure_after_r2SCAN": {"cell_angstrom": [10.5, 10.5, 30.0], "elements": "O O O O O Si Si O O O O O O O Si O O Si O O O Si Si Si Si O O Si O O O Si O Si O O O O O O O Si O O O Si O Si O O Si Si O O Si O Si O O Si Si O O O Si O Si O O Si O Si O O O O Hf Hf O Hf Hf O O O O O O O O Hf O O Hf Hf O Hf O Hf Hf O O O Hf O Hf Hf O Hf O Hf O O O O Hf O Hf Hf O Hf O Hf O Hf O O O O O O O O O O O O O O O Hf Hf Hf O O Dy Dy O O O O O Dy O O Dy O O Dy Dy O Dy O O O O Dy Dy O O Dy Dy O Dy O", "tags": "000100001100000111100001011101001111100100100110101111101101001110011110211212212211111222212122211111211222112122121222111211122212112221212112111111111111111111111111111111", "positions_angstrom": [[8.595, 2.858, 5.023], [7.49, 2.323, 7.333], [4.572, 2.184, 7.617], [4.89, 7.095, 10.031], [8.938, 7.068, 8.274], [7.246, 3.088, 5.924], [4.482, 1.883, 6.028], [7.182, 4.684, 6.206], [3.864, 6.99, 14.718], [4.711, 0.253, 9.29], [0.291, 10.341, 7.687], [3.583, 8.041, 5.571], [9.866, 8.601, 5.981], [5.073, 6.066, 6.135], [10.054, 2.414, 5.625], [2.56, 8.874, 15.766], [3.049, 7.094, 11.95], [4.823, 1.862, 9.179], [3.677, 2.487, 10.143], [5.875, 2.416, 5.344], [7.478, 7.368, 6.172], [3.532, 6.531, 6.175], [8.811, 2.454, 8.255], [4.093, 7.941, 11.091], [6.568, 6.095, 6.709], [8.475, 3.668, 9.321], [2.07, 0.655, 9.471], [7.149, 3.505, 10.368], [2.935, 6.519, 7.695], [3.987, 4.89, 9.037], [10.207, 0.818, 5.287], [3.209, 9.513, 6.158], [0.825, 5.727, 12.383], [2.24, 0.74, 13.247], [2.043, 1.705, 11.973], [2.104, 9.65, 13.138], [9.046, 1.151, 9.198], [2.65, 5.409, 5.361], [6.499, 6.269, 8.33], [6.248, 2.295, 9.797], [4.184, 0.282, 5.783], [2.167, 3.931, 5.902], [1.607, 5.73, 9.964], [8.343, 9.506, 7.8], [10.048, 2.59, 7.235], [8.905, 7.618, 9.872], [6.232, 4.822, 10.409], [9.527, 10.202, 8.697], [9.356, 6.433, 10.85], [0.786, 3.398, 5.199], [5.338, 5.709, 9.38], [2.114, 2.031, 10.362], [9.786, 9.051, 9.838], [3.177, 9.035, 10.393], [2.41, 7.247, 15.461], [2.064, 4.099, 7.536], [3.242, 10.066, 9.18], [5.266, 8.536, 12.102], [1.741, 9.798, 5.563], [2.198, 5.757, 11.598], [8.673, 8.107, 7.005], [3.147, 9.31, 7.761], [1.061, 1.135, 14.323], [7.342, 7.013, 12.959], [6.97, 8.286, 12.027], [3.262, 2.797, 5.497], [2.335, 5.307, 8.607], [7.448, 8.132, 10.487], [7.879, 3.287, 11.762], [7.619, 9.738, 14.366], [7.384, 8.276, 18.938], [0.245, 10.005, 6.097], [3.719, 2.966, 24.404], [2.318, 2.93, 20.52], [2.101, 4.632, 18.782], [1.278, 2.965, 24.465], [3.432, 1.203, 20.297], [2.427, 4.715, 24.039], [8.927, 8.214, 22.45], [0.804, 9.984, 19.077], [-0.162, 6.464, 22.94], [8.968, 9.97, 24.4], [10.063, 6.42, 20.711], [7.301, 0.999, 19.117], [7.325, 4.805, 18.832], [2.19, 9.971, 20.646], [10.113, 3.003, 20.783], [8.967, 2.969, 24.403], [6.526, 2.967, 24.457], [2.426, 1.214, 24.038], [6.207, 1.217, 22.639], [8.103, 5.318, 14.956], [7.673, 4.716, 24.032], [8.733, 4.719, 20.34], [1.277, 9.963, 24.463], [-0.16, 2.966, 22.934], [8.93, 1.223, 22.447], [8.694, 8.405, 17.159], [8.798, 1.414, 20.388], [9.932, 8.288, 18.829], [7.514, 6.428, 20.617], [7.939, 0.818, 14.685], [2.426, 8.213, 24.04], [1.989, 8.447, 18.669], [8.338, 4.818, 16.988], [5.088, 6.467, 22.93], [6.202, 4.717, 22.64], [7.674, 8.216, 24.032], [2.343, 6.501, 20.418], [0.932, 2.92, 18.945], [3.679, 1.217, 22.453], [0.945, 7.268, 14.678], [6.526, 6.467, 24.456], [3.72, 9.969, 24.41], [6.084, 6.505, 19.044], [3.678, 8.221, 22.453], [8.779, 7.985, 20.431], [7.676, 1.217, 24.03], [0.955, 1.216, 22.649], [-0.158, 9.964, 22.934], [4.862, 6.386, 20.756], [6.124, 2.923, 19.063], [7.56, 3.036, 20.564], [5.089, 2.966, 22.931], [5.816, 4.194, 14.088], [6.672, 6.377, 16.933], [4.755, 4.643, 18.665], [0.953, 4.717, 22.653], [1.279, 6.464, 24.471], [3.722, 6.467, 24.407], [6.956, 2.973, 17.16], [6.527, 9.967, 24.458], [4.696, 1.445, 18.656], [9.797, 10.005, 20.712], [8.924, 4.723, 22.448], [3.675, 4.721, 22.45], [8.968, 6.466, 24.412], [4.848, 2.981, 20.787], [0.955, 8.211, 22.651], [3.362, 8.23, 20.258], [5.088, 9.968, 22.934], [3.443, 4.739, 20.344], [4.823, 9.984, 20.68], [6.204, 8.218, 22.641], [0.574, 9.506, 14.976], [8.423, 1.285, 16.968], [3.77, 1.016, 13.772], [8.859, 8.701, 14.887], [7.64, 9.61, 12.701], [9.789, 4.078, 13.37], [0.922, 3.034, 10.084], [0.723, 3.197, 14.926], [2.816, 3.842, 14.791], [7.327, 9.879, 16.916], [7.843, 3.238, 14.054], [10.168, 9.883, 16.942], [1.968, 1.113, 18.771], [4.12, 9.241, 14.18], [4.085, 3.281, 13.237], [9.918, 1.401, 18.712], [6.131, 6.326, 14.76], [3.134, 4.516, 11.838], [1.421, 3.068, 16.966], [4.709, 8.017, 18.709], [9.231, 3.17, 15.954], [9.576, 6.395, 13.663], [3.214, 4.288, 16.903], [9.846, 4.447, 18.596], [9.496, 6.531, 16.954], [10.017, 4.317, 11.151], [5.801, 9.95, 18.549], [6.19, 9.011, 14.725], [0.891, 6.49, 18.602], [2.254, 6.238, 16.711]]}, "notes_on_the_results": {"known_limit": "Where our DFT code holds a lanthanide's 4f shell in the core, it uses pslibrary's PAW files with an added f projector. That projector was set by agreement with VASP, so a repeat in VASP isn't wholly independent. "}, "run_times": ["melt and quench of 2 cells with the learned potential PET-MAD, 64 runs (174 atoms): 2,479 to 5,408 s each on 4 vCPUs (AMD EPYC, Intel Xeon).", "r²SCAN relaxation in our DFT code, 127 runs (174 atoms): 151 to 1,354 s each on 16 vCPUs (AMD EPYC, Intel Xeon).", "HSE06 single point in our DFT code, 4 runs (174 atoms): 646 to 1,273 s each on 16 vCPUs (AMD EPYC, Intel Xeon)."]}